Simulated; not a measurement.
{"formula": "Ca2MnO4", "space_group": "I4/mmm", "property": "relaxed structure and formation energy", "method": {"name": "r²SCAN+U (U = 1.7 eV on Mn)", "program": "dft", "known_error": "On oxides and halides with a U in our tests, it missed measured formation enthalpies by 0.03 eV per atom and volumes by 1% on average. Its competing phases and elements may have used any of our builds. Put on one zero, their energies agreed within 0.13 meV per atom in nine of ten, but about one magnetic run in fifty ended in another state."}, "notes": ["A learned potential took the relaxation's first steps, and DFT finished it. No distortion of lower symmetry was looked for, except any that an order of spins or orbitals brings, so the crystal may be unstable against one.", "The hull is built from a list of measured and predicted phases of these elements, in the same method. Most of those were relaxed by a learned potential and then loosely by DFT, which in a few left the potential's cell as it was.", "The energies of the metals with a U, and of O₂, F₂ and Cl₂, each have a shift that is fitted to measured formation enthalpies.", "A label such as O1 counts that element's sites, in the structure's order.", "The formation energy is relative to fcc Ca, Mn's fitted energy and O₂'s fitted energy.", "A real form can lie above another if it is made at high pressure or temperature. DFT can also misrank two forms, as r²SCAN puts rutile above anatase, and hcp Co above bcc.", "Its gap is called direct or indirect in the zone of the magnetic cell, which is twice as large as the crystal's primitive cell and folds its bands.", "In our tests on oxides, the gap in r²SCAN with a U missed measured ones by 0.5 eV on average, and was about as often too wide as too narrow.", "r²SCAN+U can choose the wrong magnetic order, or give one to a crystal that really has none."], "structure": {"cell": {"a": 3.692, "c": 11.815}, "sites": [["Ca", "4e", 0, 0, 0.3547], ["Mn", "2a", 0, 0, 0], ["O", "4c", 0, 0.5, 0], ["O", "4e", 0, 0, 0.1628]], "relaxed_in": "r²SCAN+U (U = 1.7 eV on Mn)", "before_relaxation": {"source": "a calculated one from the Materials Project", "space_group": "I4/mmm", "cell": {"a": 3.751, "c": 11.902}, "sites": [["Ca", "4e", 0, 0, 0.3546], ["Mn", "2a", 0, 0, 0], ["O", "4c", 0, 0.5, 0], ["O", "4e", 0, 0, 0.1638]]}}, "values": {"formation_energy_eV_per_atom": -2.776, "energy_above_hull_meV_per_atom": 7, "band_gap_eV": 1.4, "gap_is_direct": true, "least_direct_gap_eV": 1.4, "density_g_per_cm3": 4.11, "volume_Å3_per_atom": 11.5, "magnetic_order": "antiferromagnetic", "kind_of_order_is_decided_in_this_method": true, "net_moment_μB_per_formula_unit": 0.0, "dimensions_of_bonding": 3, "is_polar": false, "nearest_neighbours_Å": {"Mn–O": 1.85, "Ca–O": 2.27}, "neighbours": {"Ca": "9 O (1 at 2.27, 4 at 2.52 and 4 at 2.62 Å)", "Mn": "6 O (4 at 1.85 and 2 at 1.92 Å) [MnO₆ octahedron]", "O1": "2 Mn at 1.85 Å (180° apart) and 4 Ca at 2.52 Å", "O2": "1 Mn at 1.92 Å and 5 Ca (1 at 2.27 and 4 at 2.62 Å)"}, "shortest_distances_of_other_pairs_Å": {"Ca–Mn": 3.12, "Ca–Ca": 3.43, "Mn–Mn": 3.69}, "lowest_mixture_of_other_formulas": [{"formula": "Ca3Mn2O7", "space_group": "Cmc2_1", "share_of_atoms": 0.857, "formation_energy_eV_per_atom": -2.683, "structure_is_from": "the Materials Project"}, {"formula": "CaO", "space_group": "Fm-3m", "share_of_atoms": 0.143, "formation_energy_eV_per_atom": -3.293, "structure_is_from": "the Materials Project"}], "energy_above_that_mixture_meV_per_atom": -6}, "measured": ["Measured: density 4.067 g/cm³ (K2NiF4 type, powder, 298 K, from measured lattice constants, X-ray density)."], "notes_on_the_results": {"notes": ["Through its 9 O, Ca shares faces with 5 Ca and 4 Mn, edges with 4 Ca, and corners with 8 Ca and 1 Mn. Through its 6 O, Mn shares faces with 8 Ca, and corners with 2 Ca and 4 Mn (Mn–O–Mn 180°).", "The crystal lies 7 meV per atom above another structure of this formula, one from the Materials Project in space group I4_1/acd. That structure has a formation energy of −2.784 eV per atom and 11.6 Å³ per atom, and is listed with 28 atoms in its primitive cell. On its own mesh of k-points, that structure's gap is 1.6 eV in r²SCAN+U (a full calculation may find another magnetic order, and a gap that differs by about 1 eV). The Materials Project or the COD lists a sample in that space group.", "The relaxed crystal is itself among the listed phases, one from the Materials Project, and the Materials Project or the COD lists a sample in its space group.", "Occupations of the d shells' natural orbitals, out of 1 for each spin, with U = 1.7 eV on Mn: Mn, majority 0.99 × 3, 0.49, 0.42 and minority 0.34, 0.31, 0.16 × 3."]}, "run_times": {"relaxation_and_ground_state": ["r²SCAN+U single point, 16 runs: from 6 s (7 atoms, 243 k-points, light settings) to 19 s (14 atoms, 144 k-points, spin-polarised, light settings) on 4 vCPUs, summing to 2.9 min.", "r²SCAN+U single point, 3 runs (14 atoms, spin-polarised): from 7 s (144 k-points, light settings) to 7 s (256 k-points) on 16 vCPUs (AMD EPYC), summing to 21 s.", "r²SCAN+U search for the lowest filling of the orbitals (7 atoms, 32 k-points, spin-polarised, light settings): 5 s on 4 vCPUs (AMD EPYC).", "r²SCAN+U relaxation (7 atoms, 243 k-points, spin-polarised, 6 steps): 16 s on 4 vCPUs (AMD EPYC).", "r²SCAN+U relaxation (14 atoms, 72 k-points, spin-polarised, 5 steps): 11 s on 16 vCPUs (AMD EPYC).", "r²SCAN+U single point with band energies, 2 runs (14 atoms, 256 k-points, spin-polarised): 13 s (bands at 23 k-points) and 16 s (bands at 85 k-points) on 16 vCPUs (AMD EPYC).", "Together these used 29 vCPU-minutes."]}}